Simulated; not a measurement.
{"material": "amorphous As₃₈Se₃₆Te₂₆", "nominal_atomic_percent": {"As": 38.0, "Se": 36.0, "Te": 26.0}, "how_its_cells_were_made": "A learned potential (a NEP) cooled 6 melts of about 100 atoms (starting temperature 1200 K) at 0.7 K/ps, under 0.3 GPa, and another, PET-MAD, annealed them. VASP, in r²SCAN+rVV10 without spin, then relaxed each glass's atoms and volume at 0 K. The melts were cooled under a load, which was chosen to bring six trial glasses near their measured densities. So fast a quench leaves more disorder than a real glass has, and the composition may really crystallise or unmix.", "cell": "Number 5 of 6. One cell's values scatter about the glass's.", "atoms_in_the_cell": {"As": 38, "Se": 36, "Te": 26}, "structure": {"method": "A learned potential's quench, last relaxed in r²SCAN+rVV10 by our DFT code.", "cubic_cell_side_angstrom": 14.537, "positions_angstrom": {"As": [[2.31, 9.38, 3.81], [9.54, 11.11, 12.08], [9.55, 13.47, 1.94], [2.97, 14.46, 14.07], [12.83, 0.93, 7.63], [12.48, 6.92, 0.74], [0.28, 3.09, 9.46], [11.74, 5.71, 4.78], [9.95, 0.12, 12.19], [2.58, 0.06, 7.29], [11.73, 9.84, 4.57], [3.97, 8.55, 9.71], [4.7, 3.77, 1.43], [4.54, 12.95, 2.68], [12.38, 14.49, 3.85], [6.31, 1.5, 5.55], [2.64, 3.91, 6.81], [12.08, 0.4, 10.98], [1.85, 7.99, 7.17], [3.4, 1.22, 9.33], [10.45, 10.65, 14.33], [0.81, 14.45, 11.04], [4.36, 6.49, 2.88], [7.0, 10.08, 9.68], [6.26, 2.49, 11.43], [11.41, 9.46, 7.9], [12.99, 3.39, 2.13], [7.27, 5.4, 7.21], [7.22, 10.32, 12.17], [0.88, 6.22, 11.22], [7.81, 0.45, 3.88], [11.72, 5.47, 11.32], [5.39, 6.92, 13.53], [12.83, 10.37, 2.4], [11.11, 9.28, 11.4], [9.52, 3.55, 12.24], [4.52, 9.21, 13.84], [1.18, 12.61, 3.65]], "Se": [[12.53, 3.14, 8.65], [12.39, 11.14, 6.48], [9.09, 2.31, 3.04], [7.33, 3.58, 13.26], [4.5, 9.13, 1.67], [1.38, 10.06, 5.97], [14.17, 13.61, 5.21], [4.24, 7.79, 7.41], [13.22, 7.24, 10.7], [14.01, 5.06, 0.73], [4.43, 3.04, 8.14], [10.72, 12.62, 3.86], [7.84, 1.7, 7.42], [7.5, 7.97, 12.68], [4.7, 10.85, 9.61], [8.2, 12.13, 9.18], [2.42, 7.01, 4.31], [13.51, 4.1, 4.38], [12.31, 10.61, 9.77], [11.34, 1.12, 5.76], [1.62, 8.96, 9.4], [1.11, 5.04, 8.32], [13.49, 13.19, 11.92], [3.3, 5.66, 0.83], [0.14, 3.97, 11.74], [4.15, 4.06, 3.74], [11.1, 12.99, 0.13], [2.51, 13.13, 12.11], [9.18, 1.82, 10.57], [3.46, 12.35, 0.6], [13.08, 7.63, 7.62], [1.32, 1.94, 6.37], [0.94, 7.13, 13.49], [12.49, 9.93, 13.27], [2.77, 14.43, 3.44], [11.32, 14.05, 8.88]], "Te": [[10.23, 6.45, 9.35], [6.03, 0.45, 1.91], [2.06, 9.34, 12.93], [10.78, 1.94, 13.94], [8.12, 12.27, 6.63], [13.98, 12.66, 1.65], [10.5, 6.46, 13.51], [0.36, 0.64, 0.02], [4.18, 5.78, 11.39], [6.96, 5.29, 1.51], [8.38, 7.75, 6.54], [7.56, 5.8, 9.78], [7.68, 11.57, 1.7], [7.89, 4.37, 3.95], [5.68, 13.48, 6.11], [3.9, 3.24, 12.41], [0.99, 13.11, 8.77], [9.29, 3.7, 6.85], [5.55, 14.2, 9.5], [6.91, 8.5, 4.31], [0.27, 8.73, 2.15], [10.66, 5.92, 2.4], [8.79, 9.1, 2.35], [6.04, 14.53, 12.22], [13.45, 7.76, 5.04], [0.84, 2.23, 2.24]]}}, "density": {"method": "The volume that VASP's r²SCAN+rVV10 gave after the learned potential's quench.", "known_error": "It was about 4% under the measured density in 32 chalcogenide glasses and films.", "g_per_cm3": 4.87}, "thermal_conductivity": {"method": "Calculated by the harmonic theory of Allen and Feldman, in r²SCAN+rVV10 without spin, by our plane-wave PAW DFT code. That relaxed the cell's atoms again at its volume, to 0.003 eV/Å, and found its force constants by perturbation theory, at 300 eV and Γ. They were interpolated to 4×4×4 wavevectors, with the long-ranged forces of the Born charges. A mode's diffusivity sums its couplings to the others by the heat flux, and we gave that sum's delta function a Gaussian's standard deviation of 0.34 meV, which is four spacings of the lower half of the modes. The modes have Bose–Einstein statistics, and the structure is frozen at every temperature. Anharmonicity, the long free paths of sound waves, any electrons' heat and a film's interfaces are left out.", "known_error": "It usually reads low, and it failed its check on changes. For about 35 chalcogenide glasses and films at room temperature, it gave a median of about 0.75 of the measured value, and 0.6 to 1.15 for eight in ten. Most bulk selenides read about 0.7, as did Ge₂Sb₂Te₅, the best-measured film, while one laboratory's films and two Te-rich glasses mostly read high. It followed the changes among bulk Ge–Ga–Se glasses, but among like tellurides it did worse than assuming none. Other temperatures are unchecked, and many such glasses soften or crystallise below 600 K.", "at_300_k_w_per_m_k": 0.136, "along_x_y_and_z_at_300_k_w_per_m_k": [0.13, 0.124, 0.153], "by_temperature_w_per_m_k": {"100 K": 0.125, "150 K": 0.131, "200 K": 0.134, "250 K": 0.135, "300 K": 0.136, "400 K": 0.136, "500 K": 0.137, "600 K": 0.137}}, "dielectric_response": {"method": "Perturbation theory in r²SCAN+rVV10 by our DFT code, on one shifted k-point, with the ions' part from the harmonic modes at Γ. One soft mode can dominate that part in a cell.", "known_error": "These weren't checked against measurements, and defect levels in a quenched cell's gap can inflate them. In 99 chalcogenide cells the electronic constant was a median 6% above that of a method in VASP, and the static one 9%. In this cell, the program warned that the k-points may be too few for this response.", "electronic_dielectric_constant": 10.8, "static_dielectric_constant": 16.4, "mean_born_charges_e": {"As": 1.49, "Se": -1.34, "Te": -0.32}}, "run_times": ["r²SCAN+rVV10 relaxation, perturbation theory with a field and Allen–Feldman sums in our DFT code (100 atoms): 1,345 s on 16 vCPUs (AMD EPYC)."]}